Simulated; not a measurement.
{"formula": "CaGa2S4", "space_group": "Fddd", "property": "point defect", "of": {"defect": "Li on Ca's site", "site": ["Ca", "8b", 0.125, 0.125, 0.625]}, "method": {"name": "HSE06 supercell at one k-point, with the atoms held where r²SCAN left them after a search in PBEsol, and corrected for its size", "program": "VASP 6.6.1, with our DFT code for the band gap and the permittivities, and pydefect 0.10.1 for the correction", "known_error": "Only two deep acceptors' levels were checked, which were 0.06 and 0.13 eV deeper than measured; it binds localised holes less deeply than our study in r²SCAN, by up to 2 eV in the widest gaps."}, "notes": ["This Li has no valence electron left to give once the defect's charge is −1, so at +1 the further holes are on the host's atoms. Only the nearest neighbours are listed, so longer bonds may be left out.", "The remaining notes are on the crystal's structure and ground state.", "The gap in r²SCAN is typically 20 to 30% too narrow, by our tests."], "caution": "Some of these results are doubtful; see the notes after them.", "structure": {"origin_choice": 2, "cell": {"a": 12.15, "b": 20.129, "c": 20.23}, "sites": [["Ca", "8a", 0.125, 0.125, 0.125], ["Ca", "8b", 0.125, 0.125, 0.625], ["Ca", "16g", 0.125, 0.125, 0.3728], ["Ga", "32h", 0.0861, 0.3043, 0.2498], ["Ga", "32h", 0.1243, 0.2617, 0.7507], ["S", "32h", 0.0008, 0.3439, 0.4986], ["S", "32h", 0.0015, 0.2502, 0.6653], ["S", "32h", 0.0014, 0.0002, 0.9147], ["S", "32h", 0.0158, 0.0814, 0.7512]], "relaxed_in": "r²SCAN", "starting_structure": "a calculated one from the Materials Project"}, "values": {"host_band_gap_eV": 3.95, "stable_charges": null, "transition_levels": [{"charges": "+1/0", "above_valence_band_eV": null, "below_conduction_band_eV": null}, {"charges": "0/-1", "above_valence_band_eV": null, "below_conduction_band_eV": null}]}, "ground_state": {"method": "r²SCAN", "program": "our DFT code", "energy_above_hull_meV_per_atom": 0, "magnetic_order": "none"}, "notes_on_the_results": {"notes": ["Charges from +3 to −1 were calculated, in a supercell of 56 atoms whose images lie 11.8 Å apart. There, at one mean-value k-point, away from Γ, VASP relaxed 19 defect structures with PBEsol, and then, with r²SCAN, the best at each charge that the defect held. A relaxation stops, often at its first step in the second functional, once it is predicted to gain under 4 meV more in the first or 8 meV in the second, and that gain is counted. One that runs out of steps may have up to 50 meV left. The size correction (after Kumagai and Oba) uses a static permittivity of 8.9 to 11.3 by axis. Of three sites it is on the one that is lowest at a charge of −1, by 0.00 and 0.02 eV in PBEsol. Its other charges were started only there, and on another site its levels may differ.", "VASP then ran HSE06 on three of the defect's structures and on the perfect cell, with the atoms held. Those are the states that were stable in r²SCAN or might become so, and the hybrid hasn't tested any other charge. The valence-band top is the perfect cell's highest level, moved by r²SCAN's step from its k-point to the true top, and the gap of 4.0 eV is HSE06's by our DFT code.", "As the Fermi level rises through the gap, the defect's charge seems to go from +1 to 0, then −1. (+1/0) isn't settled: at a charge of 0, the study in r²SCAN, with self-interaction taken out, traps its hole, and the hybrid binds it less than that study does, and by under 0.6 eV if at all, on a structure from that study. The charge of +1 may not be stable at all, since the state at a charge of 0 may lie lower. (0/−1) isn't settled: at a charge of 0, the study in r²SCAN, with self-interaction taken out, traps its hole, and the hybrid binds it less than that study does, and by under 0.6 eV if at all, on a structure from that study. Whatever that state's energy, the charges +1 and −1 cross 0.21 eV above the valence-band top and 3.74 eV below the conduction-band bottom, so the acceptor level is at least that deep.", "Counting from the valence-band top, the study from r²SCAN's energies, in the same gap, has (0/−1) at 0.58 eV. That study's energy at a charge of 0 isn't plain r²SCAN's, whose self-interaction tends to spread a carrier. The trapped hole's energy is taken from its orbital, as calculated in the same structure without that carrier.", "At a charge of −1, it has 4 S at 2.74 to 2.77 Å, where Ca had 8 S at 3.01 to 3.04 Å (of which 4 S are now 3.42 to 3.55 Å away), and lies 0.7 Å off the site. At a charge of +1, it has 5 S at 2.56 to 3.16 Å, where Ca had 8 S at 3.01 to 3.04 Å (of which 3 S are now 3.37 to 3.72 Å away), and lies 0.6 Å off the site, and one S atom has moved 1.1 Å towards the defect's site, and two S have formed a bond of 2.13 Å.", "With self-interaction taken out, the study in r²SCAN traps a hole 0.58 eV from the valence-band top, at a charge of 0. Methods can differ by half an eV or more on such a carrier, even on one structure.", "These further numbers aren't settled. A state at a charge of 0 isn't counted, since a carrier is bound less than in r²SCAN with its self-interaction taken out. If it is counted, then by HSE06's own states, at +1, 0 and −1, (+1/0) lies 0.15 eV above the valence-band top, and (0/−1) lies 0.27 eV above the valence-band top. The energy of so spread a hole depends on the cell. At its one k-point, the perfect crystal's highest filled level lies 0.17 eV below the valence-band top, and the hole gains up to 0.11 eV by exchange with itself.", "No starting structure put a second hole into the first one's distortion, so a state with two may lie lower than any here, which would deepen its level or add one.", "HSE06 often makes so wide a gap too narrow, by a few tenths of an eV or, in the widest, by over 2 eV, so levels may lie further from one edge or both than is given, and one just inside the true gap may be missed."]}, "run_times": {"this_property": ["Our DFT code, r²SCAN single point (56 atoms, 2×2×2 k-mesh): 32 s on 4 vCPUs (AMD EPYC).", "Our DFT code, HSE06 single point with band energies (56 atoms, 4 k-points, bands at 4 k-points): 9.2 min on 32 vCPUs (AMD EPYC).", "Our DFT code, r²SCAN single point with band energies (56 atoms, 3×3×3 k-mesh, bands at 4 k-points): 23 s on 16 vCPUs (AMD EPYC).", "Our DFT code, r²SCAN DFPT Γ-point phonons, permittivity and Born charges with their ground state (56 atoms, 2×2×2 k-mesh, further k-points of its own for the field's response): 4.0 min on 16 vCPUs (AMD EPYC).", "pydefect, finite-size charge corrections, 31 runs: 2 to 3 s each on 4 vCPUs, summing to 69 s.", "Its runs, timed or not, include those on the perfect crystal, and the semilocal search for the defect's structures."]}}